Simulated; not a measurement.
{"formula": "La5Ni2Au5", "space_group": "C2/m", "property": "Mössbauer parameters", "of": {"nucleus": "197Au"}, "method": {"name": "r²SCAN", "program": "dft", "known_error": "Those of linear gold(I) were 11 to 38% too small, and those of square-planar gold(III) up to 1.9 mm/s off, most of all where the measured one is near zero."}, "notes": ["Spin–orbit coupling is left out, which can move the gradients at and beside Au. In our tests it moved some heavy elements' by next to nothing, and Bi's in Bi₂Se₃ by over half.", "The line was fitted to shifts from −1.47 to +2.45 mm/s, so one outside that range may be further off."], "structure": {"cell": {"a": 16.739, "b": 4.026, "c": 11.945, "beta": 132.66}, "sites": [["La", "2a", 0, 0, 0], ["La", "4i", 0.1034, 0, 0.4049], ["La", "4i", 0.1949, 0, 0.8116], ["Ni", "4i", 0.3726, 0, 0.7476], ["Au", "2d", 0, 0.5, 0.5], ["Au", "4i", 0.2526, 0, 0.3246], ["Au", "4i", 0.4252, 0, 0.1363]], "relaxed_in": "r²SCAN", "starting_structure": "a calculated one from the Alexandria database"}, "values": {"sites": {"Au1": {"isomer_shift_mm_per_s": null, "quadrupole_splitting_mm_per_s": -1.57, "Vzz_1e21_V_per_m2": -14.8, "asymmetry": 0.03, "Vzz_axis": "at 19° to its shortest bond (to Au)"}, "Au2": {"isomer_shift_mm_per_s": null, "quadrupole_splitting_mm_per_s": 2.64, "Vzz_1e21_V_per_m2": 24.4, "asymmetry": 0.33, "Vzz_axis": "at 89° to its shortest bond (to Ni)"}, "Au3": {"isomer_shift_mm_per_s": null, "quadrupole_splitting_mm_per_s": -3.33, "Vzz_1e21_V_per_m2": -31.3, "asymmetry": 0.09, "Vzz_axis": "towards a neighbouring Ni"}}}, "ground_state": {"method": "r²SCAN", "program": "dft", "energy_above_hull_meV_per_atom": 43, "magnetic_order": "none"}, "notes_on_the_results": {"notes": ["The parameters are for atoms at rest. Velocities are for the γ ray of 77.3 keV. The splitting has the sign of eQVzz, for the ground level's tabulated quadrupole moment Q of +547 mb (Stone, IAEA, INDC(NDS)-0833, 2021). A site's number counts its element's sites in the structure's order.", "At Au1 the isomer shift comes out as +5.40 mm/s.", "At Au2 the isomer shift comes out as +7.25 mm/s.", "At Au3 the isomer shift comes out as +7.18 mm/s.", "By Löwdin's projections in the DFT code, Au1's d orbitals hold 9.66 electrons, and dxy + dx²−y² − (dxz + dyz)/2 − dz² is 0.00, with z along the axis of Vzz; Au2's d orbitals hold 9.58 electrons, and dxy + dx²−y² − (dxz + dyz)/2 − dz² is +0.01, with z along the axis of Vzz; Au3's d orbitals hold 9.58 electrons, and dxy + dx²−y² − (dxz + dyz)/2 − dz² is +0.03, with z along the axis of Vzz. These counts move charge from anions to cations, so they compare only between sites with like neighbours, and to about 0.03 electron. A positive imbalance makes Vzz more positive, but uneven p orbitals, which aren't counted, often outweigh it.", "The isomer shift is against a source in Pt, from the density at the nucleus by a straight line that is fitted to the measured shifts of 12 sites. It misses those by nearly a fifth of their range, so the shift isn't given as a value."]}, "run_times": {"this_property": ["r²SCAN single point with electric field gradients (12 atoms, 640 k-points): 33 s on 16 vCPUs (Intel Xeon).", "r²SCAN single point with electric field gradients on a coarser k-mesh as a check (12 atoms, 288 k-points): 3.8 min on 4 vCPUs (Intel Xeon).", "r²SCAN single point (12 atoms, 288 k-points): 36 s on 16 vCPUs (AMD EPYC).", "Together these used 34 vCPU-minutes."]}}